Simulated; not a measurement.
{"formula": "C18H20O4", "space_group": "P-1", "property": "refractive index and optical absorption", "method": {"name": "r²SCAN+rVV10 by independent particles, moved to HSE06's gap, without excitons, local fields, phonons or spin–orbit coupling", "program": "dft", "known_error": "In our tests on three crystals of molecules or rare-gas atoms the refractive index was 6 to 9% too high, partly because their relaxed cells are denser than the measured ones."}, "notes": ["Local fields, which are strong in a molecule or a molecular ion, would lower the index most along its bonds, and can halve the birefringence, though they hardly changed a carbonate's.", "The onsets rest on HSE06's gap, which is too narrow in such crystals, and leave out excitons, which lower a real edge and so take back much of that error, or reverse it. In our two tests, that gap lay 0.3 and 0.4 eV above the measured edge of absorption.", "Coordinates of k are in the reciprocal axes of the conventional cell.", "The remaining notes are on the crystal's structure and ground state.", "In a crystal of molecules, the gap in r²SCAN+rVV10 was typically 35 to 45% narrower than by G₀W₀ in our tests."], "structure": {"cell": {"a": 4.272, "b": 8.538, "c": 10.119, "alpha": 71.69, "beta": 86.37, "gamma": 84.4}, "sites": [["C", "2i", 0.0034, 0.2482, 0.0476], ["C", "2i", 0.0381, 0.7365, 0.1019], ["C", "2i", 0.1, 0.1709, 0.6971], ["C", "2i", 0.1307, 0.1549, 0.8373], ["C", "2i", 0.1017, 0.7009, 0.3824], ["C", "2i", 0.2434, 0.6102, 0.1826], ["C", "2i", 0.279, 0.0523, 0.6317], ["C", "2i", 0.2861, 0.7608, 0.7441], ["C", "2i", 0.2735, 0.5919, 0.3225], ["H", "2i", 0.1146, 0.3552, 0.0563], ["H", "2i", 0.1237, 0.6874, 0.4918], ["H", "2i", 0.1558, 0.1375, 0.0976], ["H", "2i", 0.1629, 0.6561, 0.7383], ["H", "2i", 0.2909, 0.0564, 0.8994], ["H", "2i", 0.2908, 0.108, 0.5187], ["H", "2i", 0.3809, 0.528, 0.1342], ["H", "2i", 0.4322, 0.4935, 0.3853], ["H", "2i", 0.5182, 0.0206, 0.67], ["H", "2i", 0.5327, 0.7512, 0.7078], ["O", "2i", 0.1218, 0.9024, 0.6585], ["O", "2i", 0.2995, 0.7584, 0.8828]], "relaxed_in": "r²SCAN+rVV10", "starting_structure": "a measured one from the Crystallography Open Database"}, "values": {"refractive_index_at_long_wavelengths": 1.74, "electronic_permittivity": 3.04, "refractive_index_at_589_nm": 1.78, "refractive_index_at_589_nm_by_polarisation": {"at 35° from a": 1.58, "at 54° from c": 1.86, "at 36° from c": 1.88}, "birefringence_at_long_wavelengths": 0.27, "birefringence_at_589_nm": 0.303, "abbe_number": 28, "onset_of_direct_absorption_at_1_per_μm_eV": 4.9, "onset_above_band_gap_eV": 0.08, "onset_of_direct_absorption_at_10_per_μm_eV": 5.13, "direct_absorption_at_589_nm_per_μm": 0, "efficiency_of_an_ideal_solar_cell_0.5_μm_thick_by_direct_absorption_percent": 0.0}, "ground_state": {"method": "r²SCAN+rVV10", "program": "dft", "energy_above_hull_meV_per_atom": 207, "magnetic_order": "none"}, "notes_on_the_results": {"notes": ["Every transition is moved up by 0.82 eV, which makes the least direct gap 4.90 eV, as in HSE06. The band gap in HSE06 is 4.82 eV, and without phonons nothing is absorbed between the two.", "The transition across r²SCAN+rVV10's least direct gap, at a point near k = (0, 0.05, 0.13), is weak: its Kane energy 2|p|²/m is 0.75 eV, as a mean over polarisations. The first transition at that point whose mean Kane energy is 1 eV or more lies 0.51 eV higher.", "Some polarisation reaches 1 per μm at 4.90 eV, and at 5.26 eV all of them do, a spread of 0.36 eV. The first polarisation lies at 48° from a and the last at 43° from b, 86° apart.", "Up to 12 eV, the mean ε₂, smoothed by 0.1 eV, has peaks of 6.0 at 6.0 eV and 1.1 at 9.0 eV.", "The remaining notes are on the crystal's structure and ground state.", "Its volume ends 8% smaller than in the measured structure from which it began. The calculation leaves out thermal and zero-point expansion."]}, "run_times": {"this_property": ["HSE06 single point with band energies (42 atoms, 20 k-points, bands at 8 k-points): 28 s on 16 vCPUs (Intel Xeon).", "r²SCAN+rVV10 single point with independent-particle optics (42 atoms, 60 k-points, 30-point k-mesh for the optics, 150 bands, k·p interpolation between the k-points): 30 s on 16 vCPUs (Intel Xeon).", "r²SCAN+rVV10 single point with independent-particle optics (42 atoms, 60 k-points, 1 k-point for the optics, 61 empty bands): 25 s on 16 vCPUs (Intel Xeon).", "Together these used 22 vCPU-minutes."]}}